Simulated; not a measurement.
{"formula": "C7H12Cl3NO4", "space_group": "P-1", "property": "effective masses", "method": {"name": "r²SCAN+rVV10 without spin–orbit coupling or phonons, as the bare bands' conductivity masses, averaged over each edge's carriers at 300 K", "program": "The DFT code and BoltzTraP2 26.3.1"}, "notes": ["A carrier's mass is the harmonic mean over directions.", "The distance to the next band is the least at one k-point, among the states within 0.1 eV of the edge.", "A density-of-states mass gives the effective density of states at 300 K, and can lie under the conductivity mass where a band isn't parabolic.", "Values are capped at 50 mₑ. A heavier mass is only rough, and the interpolation's noise can make it far too light.", "Coordinates of k are in the reciprocal axes of the conventional cell.", "The remaining notes are on the crystal's structure and ground state.", "In a crystal of molecules, the gap in r²SCAN+rVV10 was typically 35 to 45% narrower than by G₀W₀ in our tests."], "structure": {"cell": {"a": 7.154, "b": 8.281, "c": 10.054, "alpha": 108.04, "beta": 97.07, "gamma": 95.13}, "sites": [["C", "2i", 0.016, 0.2039, 0.3299], ["C", "2i", 0.0762, 0.7833, 0.539], ["C", "2i", 0.111, 0.042, 0.2849], ["C", "2i", 0.1274, 0.7828, 0.7928], ["C", "2i", 0.2664, 0.9456, 0.8619], ["C", "2i", 0.3127, 0.654, 0.1566], ["C", "2i", 0.4885, 0.6123, 0.2446], ["H", "2i", 0.0323, 0.2234, 0.5496], ["H", "2i", 0.0071, 0.9266, 0.256], ["H", "2i", 0.0504, 0.3723, 0.1298], ["H", "2i", 0.0601, 0.1625, 0.0574], ["H", "2i", 0.1242, 0.316, 0.356], ["H", "2i", 0.1322, 0.7544, 0.9903], ["H", "2i", 0.1475, 0.669, 0.5082], ["H", "2i", 0.186, 0.035, 0.1956], ["H", "2i", 0.1815, 0.8945, 0.5568], ["H", "2i", 0.2147, 0.0374, 0.3721], ["H", "2i", 0.2067, 0.6761, 0.7534], ["H", "2i", 0.4891, 0.0727, 0.8369], ["O", "2i", 0.1548, 0.5778, 0.1526], ["O", "2i", 0.2474, 0.0522, 0.9729], ["O", "2i", 0.3497, 0.7679, 0.1017], ["O", "2i", 0.4027, 0.9601, 0.7892], ["N", "2i", 0.0293, 0.7487, 0.9053], ["Cl", "2i", 0.302, 0.376, 0.8328], ["Cl", "2i", 0.4461, 0.4072, 0.263], ["Cl", "2i", 0.4774, 0.227, 0.5844]], "relaxed_in": "r²SCAN+rVV10", "starting_structure": "a measured one from the Crystallography Open Database"}, "values": {"electron_mass_mₑ": 5.9, "electron_masses_by_direction_mₑ": {"at 11° from the normal to the ac plane": 4.4, "at 9° from [10−1]": 5.7, "at 24° from the normal to the bc plane": 9.6}, "electron_density_of_states_mass_mₑ": 4.7, "effective_density_of_conduction_states_at_300_K_per_cm3": 2.5e+20, "conduction_bottom_at": "zone-boundary point k = (0.5, 0, −0.5)", "distance_to_the_next_conduction_band_eV": 0.13, "hole_mass_mₑ": 12, "hole_masses_by_direction_mₑ": {"at 24° from [110]": 5.0, "at 15° from [1−10]": 20, "normal to the ab plane": "over 50"}, "hole_density_of_states_mass_mₑ": 9.9, "effective_density_of_valence_states_at_300_K_per_cm3": 7.8e+20, "valence_top_at": "zone-boundary point k = (0.5, 0, 0)", "distance_to_the_next_valence_band_eV": 0.04}, "ground_state": {"method": "r²SCAN+rVV10", "program": "dft", "energy_above_hull_meV_per_atom": 210, "magnetic_order": "none"}, "notes_on_the_results": {"notes": ["The valence band comes within 0.02 eV of its top at the zone-boundary point k = (0.5, 0, −0.5) too.", "Holes, whose edge lies at the zone-boundary point k = (0.5, 0, 0): 5.01 mₑ at 24° from [110], 19.7 at 15° from [1−10] and 490 normal to the ab plane, with a harmonic mean of 11.9. Their band comes within 0.02 eV of that edge at the zone-boundary point k = (0.5, 0, −0.5), where the gap counts as direct. Their density-of-states mass, with all bands and valleys, is 9.92 mₑ. At the edge's own wavevector, the next band lies 0.08 eV lower. Among the states within 0.1 eV of the edge, that vertical distance falls to about 0.04 eV.", "The remaining notes are on the crystal's structure and ground state.", "Its volume ends 6% smaller than in the measured structure from which it began. The calculation leaves out thermal and zero-point expansion."], "on_the_method": {"known_error": "We have no test on crystals of molecules or on bands as narrow as its electrons' and holes', whose masses depend strongly on the functional, and whose real carriers often hop as small polarons."}}, "run_times": {"this_property": ["r²SCAN+rVV10 single point with band energies, 5 runs (54 atoms, 24 k-points): from 10 s (bands at 14 k-points) to 86 s (bands at 320 k-points) on 16 vCPUs, summing to 3.3 min.", "BoltzTraP2, band interpolation and Boltzmann transport (54 atoms, 10 bands, 327 irreducible k-points): 5 s on 4 vCPUs (Intel Xeon).", "Together these used 53 vCPU-minutes."]}}